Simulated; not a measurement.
{"material": "amorphous SiO₂/largely crystalline HfO₂ with an oxide layer of 75% Sr and 25% Mg", "family": "dipole layers between amorphous silica and largely crystalline hafnia", "design": {"dopant": "Mg", "codopant": "Sr", "share": 75}, "added_cations_1e14_per_cm2": {"Mg": 1.81, "Sr": 5.44}, "method": "Learned potentials made this structure. NEP89 quenched the two films, and PET-MAD relaxed them, and then, with every mass set to 25 u, melted the middle of the stack at 5000 K, held it at 3200 K for 4.5 ps, cooled it to 1400 K in 9 ps and then to 100 K, and relaxed it. r²SCAN at 500 eV (PAW, Γ point, dipole correction) then relaxed it for up to 12 steps, towards 0.12 eV/Å. Atoms tagged 0 stayed where the potentials put them, and those tagged 2 moved as one body. The undoped stacks' and crystalline oxides' values were calculated beforehand in the DFT code, with the same PAW files. A threshold shift is the vacuum step of a blank, which is the same stack with a layer of HfO₂, less this stack's.", "check_against_measurements": "This method missed its check: for six elements, differences between mean shifts were 0.32 V off, where 0.25 was allowed and predicting no change gives 0.44. That supports a large change's direction, and not its size. The other quantities are unchecked. Measured with Sr alone, in other stacks: the most negative of five caps of unknown dose (Kirsch et al., Applied Physics Letters, 2008), whose shifts were 0.25 to 0.6 V in size (Sivasubramani et al., VLSI Symposium 2007).", "limits": "There is no silicon channel, gate metal or fixed charge, and the layer was put at the interface by hand. The potentials have no explicit long-range electrostatics. PET-MAD's energies favour large dipoles more than r²SCAN's do, so it probably exaggerates differences between layers. The slab's free faces can set its gap. The melt's height is fixed by an assumed volume for each oxide, which the added thickness mostly repeats.", "note": "This is one small glass. Its step scatters from glass to glass by 0.6 to 1.2 V, depending on the layer, so only the mean of many is a prediction. A state's shares are as the DFT code divides it among the atoms, and another division would give other shares.", "zero_of_the_shifts": "The blank only adds HfO₂ to HfO₂, which should shift nothing, yet its vacuum step lies 0.26 ± 0.05 V from that of the stack with no layer, for an unknown cause. So the zero of these shifts is unsure by about that much, and those from the blank were mostly more negative than the measured ones.", "threshold_shift_of_all_cells_V": {"mean": -1.016, "standard_error": 0.078, "cells": 127, "mean_from_the_stack_with_no_layer": -0.744}, "r2SCAN": {"vacuum_step_hafnia_less_silica_eV": 0.301, "slab_gap_eV": 3.875, "highest_filled_state_shares": {"O": 0.94, "Si": 0.0, "Hf": 0.06, "Mg": 0.0, "Sr": 0.0}, "lowest_empty_state_shares": {"O": 0.68, "Si": 0.25, "Hf": 0.01, "Mg": 0.01, "Sr": 0.05}, "threshold_shift_V": -1.035, "largest_force_left_eV_per_angstrom": 0.813, "dopants": {"Mg": {"effective_coordination_number": 4.42, "oxygen_bond_angstrom": 2.026, "share_of_its_oxygens_on_Si": 0.56, "share_of_its_oxygens_on_Hf": 0.56}, "Sr": {"effective_coordination_number": 5.12, "oxygen_bond_angstrom": 2.556, "share_of_its_oxygens_on_Si": 0.41, "share_of_its_oxygens_on_Hf": 0.69}}, "Si_O_Si_bridges": 44, "oxygens_on_one_Si": 9, "O_O_bonds": 0}, "structure_from_the_learned_potentials": {"cell_angstrom": [10.5, 10.5, 29.0], "elements": "O O Si O O O O O O O Si O O O Si Si O O Si Si O O Si Si O O Si O Si Si O Si Si Si Si Si O Si Si O Si O Si O O O O O Si O O O O O O Si O O O O O O O Si O O Si O O O O O O Hf Hf Hf O O O Hf O O O O O Hf O O O Hf Hf Hf O O O Hf O O O O O Hf O O O O O O O Hf O O O O Hf O Hf O O Hf Hf O O O Hf O O O O O Hf O Hf Hf Hf Hf O Hf O O O Hf O Hf Mg O Mg Sr O O Sr O O Sr O Sr Sr O O Sr", "tags": "1010001011010010111101101000001110001111111110101111000010000010000101112211222121112211111212222121121221212212111112122111222222211112111222211111111111111111", "positions_angstrom": [[8.5, 8.64, 10.161], [10.096, 2.97, 6.171], [0.946, 9.342, 11.261], [10.276, 7.886, 8.294], [8.275, 9.634, 7.651], [0.673, 5.413, 7.413], [8.661, 6.122, 10.233], [6.567, 9.819, 5.506], [1.159, 6.194, 9.806], [0.386, 10.484, 12.253], [7.968, 6.648, 6.52], [6.338, 5.879, 13.427], [10.433, 0.871, 7.716], [6.603, 4.826, 8.512], [6.234, 6.855, 12.181], [10.237, 1.318, 6.161], [5.318, 0.23, 12.205], [9.199, 1.645, 13.496], [9.23, 2.975, 14.479], [2.187, 5.445, 10.791], [8.426, 7.992, 5.664], [3.468, 1.75, 11.164], [9.164, 3.067, 10.053], [3.906, 7.888, 8.07], [3.392, 6.445, 11.094], [9.047, 0.356, 5.537], [1.273, 0.52, 8.547], [5.052, 3.951, 6.69], [8.095, 9.594, 6.038], [8.754, 8.41, 8.603], [7.684, 3.772, 10.452], [3.749, 8.01, 11.107], [3.1, 2.569, 9.846], [2.573, 0.771, 6.007], [4.541, 2.48, 7.141], [5.128, 10.182, 6.171], [2.502, 8.897, 11.701], [10.156, 0.302, 13.67], [8.982, 7.38, 11.288], [9.415, 6.029, 12.573], [7.298, 5.265, 9.924], [5.026, 7.986, 12.158], [4.475, 1.581, 12.49], [2.799, 4.121, 10.119], [5.524, 2.799, 12.31], [2.347, 10.496, 7.442], [8.858, 1.534, 10.113], [4.578, 6.407, 7.921], [10.404, 4.747, 12.392], [1.461, 5.186, 12.223], [6.155, 6.034, 10.786], [7.879, 3.883, 14.601], [7.896, 7.128, 8.089], [5.435, 1.147, 6.853], [3.135, 2.264, 6.345], [9.962, 4.317, 7.133], [7.653, 7.726, 12.309], [4.354, 2.448, 8.748], [2.32, 7.533, 7.831], [6.473, 6.124, 6.163], [8.878, 5.3, 6.41], [1.109, 0.936, 5.326], [4.115, 8.475, 9.59], [0.96, 6.769, 8.307], [9.624, 3.639, 8.58], [4.681, 8.892, 7.056], [5.628, 5.337, 7.314], [1.797, 1.912, 9.177], [3.78, 10.468, 5.247], [10.49, 8.043, 11.491], [3.641, 1.526, 13.871], [1.062, 9.935, 9.745], [5.781, 5.645, 21.742], [7.036, 2.143, 23.324], [6.626, 4.46, 16.613], [5.859, 2.057, 19.596], [8.504, 5.647, 21.929], [5.781, 2.144, 21.742], [5.744, 0.394, 23.698], [0.211, 8.776, 15.766], [5.742, 7.4, 23.698], [1.934, 10.223, 19.232], [4.645, 1.862, 17.923], [0.309, 2.359, 18.258], [0.489, 3.896, 23.69], [9.62, 7.396, 22.217], [4.403, 0.641, 20.183], [10.345, 10.294, 17.24], [7.227, 3.531, 19.915], [3.697, 10.448, 18.432], [7.493, 9.001, 19.88], [7.038, 9.142, 23.324], [5.539, 8.286, 15.407], [3.256, 2.146, 21.938], [5.784, 9.141, 21.74], [9.618, 3.896, 22.216], [0.49, 0.395, 23.691], [5.361, 5.573, 17.77], [8.506, 9.145, 21.93], [4.613, 3.898, 20.08], [7.868, 5.386, 18.477], [4.368, 7.398, 22.228], [9.224, 9.623, 14.31], [8.185, 7.394, 23.747], [2.93, 3.896, 23.75], [1.822, 7.92, 15.187], [5.742, 3.898, 23.699], [2.29, 3.031, 16.111], [8.183, 3.896, 23.742], [1.78, 9.144, 23.323], [9.972, 3.972, 20.206], [0.488, 7.396, 23.691], [7.38, 6.25, 16.135], [7.656, 8.537, 17.725], [4.219, 1.999, 15.844], [4.466, 8.722, 18.016], [9.166, 3.626, 18.537], [0.532, 5.64, 21.734], [9.716, 2.398, 15.881], [1.782, 5.643, 23.322], [7.037, 5.646, 23.323], [6.303, 7.364, 19.713], [5.761, 0.774, 15.498], [6.829, 0.301, 19.197], [9.619, 0.396, 22.218], [3.253, 9.148, 21.938], [2.929, 0.396, 23.753], [3.254, 5.647, 21.936], [0.528, 2.144, 21.736], [8.185, 0.394, 23.745], [4.37, 0.396, 22.229], [9.316, 0.018, 20.027], [9.076, 6.764, 17.558], [0.156, 9.407, 19.135], [5.878, 7.615, 17.178], [4.37, 3.898, 22.226], [0.841, 0.33, 14.788], [1.002, 1.573, 16.573], [5.206, 3.758, 15.408], [0.53, 9.141, 21.736], [8.502, 2.145, 21.929], [1.782, 2.145, 23.322], [2.928, 7.396, 23.751], [6.199, 5.288, 19.714], [8.234, 6.221, 14.305], [9.245, 7.814, 19.78], [6.092, 3.974, 13.643], [6.75, 9.731, 13.841], [10.369, 4.022, 13.874], [9.619, 7.097, 15.523], [6.544, 1.424, 10.318], [7.436, 2.867, 17.482], [0.298, 7.879, 17.671], [1.332, 5.393, 15.695], [10.126, 5.032, 17.402], [7.81, 0.548, 16.942], [3.486, 9.453, 14.573], [2.852, 0.455, 16.591], [10.151, 3.694, 11.205], [1.789, 3.182, 19.914]]}, "structure_after_r2SCAN": {"cell_angstrom": [10.5, 10.5, 29.0], "elements": "O O Si O O O O O O O Si O O O Si Si O O Si Si O O Si Si O O Si O Si Si O Si Si Si Si Si O Si Si O Si O Si O O O O O Si O O O O O O Si O O O O O O O Si O O Si O O O O O O Hf Hf Hf O O O Hf O O O O O Hf O O O Hf Hf Hf O O O Hf O O O O O Hf O O O O O O O Hf O O O O Hf O Hf O O Hf Hf O O O Hf O O O O O Hf O Hf Hf Hf Hf O Hf O O O Hf O Hf Mg O Mg Sr O O Sr O O Sr O Sr Sr O O Sr", "tags": "1010001011010010111101101000001110001111111110101111000010000010000101112211222121112211111212222121121221212212111112122111222222211112111222211111111111111111", "positions_angstrom": [[8.521, 8.655, 10.154], [10.096, 2.97, 6.171], [1.046, 9.319, 11.184], [10.276, 7.886, 8.294], [8.275, 9.634, 7.651], [0.673, 5.413, 7.413], [8.722, 6.147, 10.201], [6.567, 9.819, 5.506], [1.205, 6.184, 9.794], [0.556, 10.534, 12.098], [7.968, 6.648, 6.52], [6.424, 5.89, 13.395], [10.433, 0.871, 7.716], [6.603, 4.826, 8.512], [6.305, 6.897, 12.188], [10.237, 1.318, 6.161], [5.56, 0.255, 11.87], [9.428, 1.531, 13.454], [9.457, 2.869, 14.421], [2.232, 5.455, 10.797], [8.426, 7.992, 5.664], [3.491, 1.679, 11.128], [9.213, 3.129, 10.091], [3.906, 7.888, 8.07], [3.482, 6.414, 11.042], [9.047, 0.356, 5.537], [1.273, 0.52, 8.547], [5.052, 3.951, 6.69], [8.095, 9.594, 6.038], [8.754, 8.41, 8.603], [7.728, 3.834, 10.458], [3.823, 7.985, 11.085], [3.1, 2.548, 9.859], [2.573, 0.771, 6.007], [4.541, 2.48, 7.141], [5.128, 10.182, 6.171], [2.567, 8.855, 11.611], [10.463, 0.24, 13.578], [9.048, 7.386, 11.279], [9.456, 6.132, 12.562], [7.336, 5.316, 9.904], [5.066, 7.995, 12.174], [4.638, 1.512, 12.329], [2.807, 4.092, 10.171], [5.601, 2.802, 12.147], [2.347, 10.496, 7.442], [8.921, 1.594, 10.185], [4.578, 6.407, 7.921], [10.438, 4.85, 12.403], [1.508, 5.284, 12.246], [6.227, 6.135, 10.753], [7.989, 3.519, 14.498], [7.896, 7.128, 8.089], [5.435, 1.147, 6.853], [3.135, 2.264, 6.345], [9.962, 4.317, 7.133], [7.722, 7.793, 12.291], [4.354, 2.448, 8.748], [2.32, 7.533, 7.831], [6.473, 6.124, 6.163], [8.878, 5.3, 6.41], [1.109, 0.936, 5.326], [4.187, 8.462, 9.57], [0.96, 6.769, 8.307], [9.624, 3.639, 8.58], [4.681, 8.892, 7.056], [5.628, 5.337, 7.314], [1.792, 1.913, 9.175], [3.78, 10.468, 5.247], [10.549, 8.068, 11.422], [3.931, 1.343, 13.757], [1.106, 9.874, 9.66], [6.405, 5.538, 21.487], [7.66, 2.036, 23.068], [7.036, 4.273, 16.362], [6.432, 1.986, 19.314], [9.128, 5.54, 21.673], [6.406, 2.037, 21.486], [6.368, 0.287, 23.443], [0.762, 8.711, 15.607], [6.366, 7.293, 23.442], [2.579, 9.969, 19.034], [5.055, 1.768, 17.716], [0.782, 2.217, 18.109], [1.113, 3.789, 23.435], [10.244, 7.289, 21.961], [5.023, 0.498, 19.915], [10.884, 10.181, 17.096], [7.833, 3.438, 19.744], [4.277, 10.33, 18.176], [8.088, 8.941, 19.688], [7.662, 9.035, 23.068], [6.825, 8.22, 15.111], [3.88, 2.039, 21.682], [6.408, 9.034, 21.485], [10.242, 3.788, 21.96], [1.114, 0.288, 23.435], [5.918, 5.496, 17.568], [9.13, 9.038, 21.674], [5.224, 3.784, 19.81], [8.473, 5.323, 18.356], [4.992, 7.291, 21.973], [9.59, 9.514, 14.189], [8.809, 7.287, 23.491], [3.554, 3.789, 23.495], [2.359, 7.852, 14.982], [6.366, 3.791, 23.443], [2.664, 2.957, 15.916], [8.807, 3.789, 23.487], [2.405, 9.037, 23.068], [10.574, 3.901, 19.947], [1.112, 7.288, 23.435], [7.939, 6.029, 16.027], [8.314, 8.425, 17.585], [4.554, 1.938, 15.662], [5.062, 8.73, 17.29], [9.652, 3.52, 18.366], [1.156, 5.533, 21.479], [10.024, 2.317, 15.804], [2.406, 5.536, 23.067], [7.661, 5.539, 23.068], [6.783, 7.33, 19.359], [6.106, 0.694, 15.261], [7.391, 0.179, 18.938], [10.243, 0.289, 21.962], [3.878, 9.041, 21.682], [3.554, 0.289, 23.497], [3.878, 5.54, 21.681], [1.153, 2.037, 21.48], [8.809, 0.287, 23.49], [4.994, 0.289, 21.974], [9.885, -0.114, 19.79], [9.722, 6.64, 17.425], [0.756, 9.252, 18.965], [6.61, 7.477, 17.019], [4.994, 3.791, 21.971], [1.179, 0.302, 14.626], [1.4, 1.48, 16.404], [5.471, 3.72, 15.263], [1.155, 9.034, 21.48], [9.126, 2.038, 21.674], [2.407, 2.038, 23.067], [3.552, 7.289, 23.496], [6.782, 5.196, 19.478], [8.239, 7.048, 14.353], [9.851, 7.673, 19.589], [6.311, 3.955, 13.46], [7.269, 10.142, 13.429], [10.469, 4.028, 13.823], [10.069, 7.148, 15.412], [6.584, 1.522, 10.066], [7.716, 2.714, 17.378], [0.952, 7.761, 17.49], [1.763, 5.312, 15.4], [10.68, 4.899, 17.187], [8.242, 0.358, 16.677], [4.32, 9.196, 14.78], [3.248, 0.373, 16.437], [10.204, 3.814, 11.19], [2.38, 3.097, 19.63]]}, "run_times": ["melt and quench of 2 cells with the learned potential PET-MAD, 64 runs (160 atoms): 2,063 to 6,401 s each on 4 vCPUs (AMD EPYC, Intel Xeon).", "r²SCAN relaxation, 127 runs (160 atoms): 87 to 799 s each on 16 vCPUs (AMD EPYC, Intel Xeon).", "HSE06 single point, 4 runs (160 atoms): 402 to 529 s each on 16 vCPUs (AMD EPYC)."]}